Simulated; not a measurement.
{"film": "TiSi2", "face": "C54-TiSi₂(111)", "precursor": "TiI4", "co_reactants": ["SiH2Cl2"], "about": "A calculated cycle of thermal atomic layer deposition (ALD), in growth on one face of the film itself, so it says nothing of nucleation on another material. Its values are calculated, and use a measurement only where they say so. The precursor and the process may never have been tried, and volatility wasn't calculated. * marks an adsorbed species, (g) a gas and (s) a solid. Formulas show which atoms are joined, and no multiple bonds.", "caveat": "In rev-vdW-DF2's tests of this slab with Cl, CO and an adatom, a finer k-mesh than the energies' moved an energy of adsorption by up to 0.01 eV (1.1%), a wider cell (where the site was the same) by 0.006 eV (0.5%), and more held layers by 0.04 eV (3.5%), where the percentages are of those energies' mean size. The film is taken to be this form of the crystal, though it may grow in another, or be amorphous.", "series": ["Thermal ALD on C54-TiSi₂(111) with SiH2Cl2, in which the metal's precursor changes", "Thermal ALD on C54-TiSi₂(111) from TiI4, in which the co-reactant changes", "Thermal ALD from TiI4 and SiH2Cl2, in which the film or its face changes"], "conditions": "TiI4 at 10 Pa for 2 s, then SiH2Cl2 at 100 Pa for 10 s, each followed by 5 s in vacuum.", "method": {"slab": "The slab was cut from the crystal at rev-vdW-DF2's lattice (a = 4.805, b = 8.267, c = 8.541 Å), and is 6.9 Å thick, with its lowest 42% of atoms held and Si outermost. In rev-vdW-DF2 it had the lowest surface energy of 26 endings of 9 low-index faces that aren't polar, each in its smallest cell, at chemical potentials midway between those of the film's equilibria with its two neighbouring solids.", "dft": "Plane-wave PAW DFT in our DFT code. Each adsorbed fragment and each step was calculated alone on a slab about 11 to 14 Å wide. Learned potentials proposed poses and paths, and rev-vdW-DF2 gave the structures and the adsorbates' harmonic vibrations. r²SCAN+rVV10, optB88-vdW and RPBE are single points on those. optB88-vdW is close kin to rev-vdW-DF2, so their agreement shows little. RPBE has no dispersion, and can leave a molecule unbound on those structures, which acts as a false barrier to its landing, so its kinetics means little for bulky precursors.", "network": "The steps were listed by rule: the loss of each ligand, the scissions of small fragments, chosen transfers of H and of ligands, and the ways to volatile products. A step outside that list may be faster. A metal complex or silane that any of our cycles doses is taken only in the pose in which it lands, even where a step makes it on the face. Some have a form that is lower by 0.2 to about 2 eV, so such a step can be far too slow.", "rates": "Harmonic transition-state theory, on the adsorbates' own modes less a saddle's lowest, with those under 50 cm⁻¹ raised to that, and ideal gases with their full entropy. There's no tunnelling, and equivalent paths count once. Diffusion and a molecule's landing in its adsorbed state are assumed to have no barrier. An atom joins or leaves a solid, with no barrier, as a bare adatom. On a flat face a lone one usually lies well above the solid, so the last ligand may leave more easily at a real step or island. A metal atom can also do so with one of the face's O, as at a kink, and in a further run with one halogen. Either can give etching, which may or may not be real. Where DFT's layers of a compound film's own elements, or of Al or Zn, gather into islands, atoms also pass straight between those and the solids, which can speed etching as well as growth, though a step's values are a lone adatom's. Other atoms first have to leave theirs.", "simulation": "Our own mean-field rate equations, with 15 sites a nm² and nothing fitted to measurements, ran from the clean face for up to 100 cycles. Residues can go on building up for thousands, so even a growth that isn't marked as still changing may later fall, or stop. By-products never return, one with a metal, Si or B but no C or H leaves no faster than its vapour pressure in that functional allows (where it isn't also a reactant, and the calculated solids and 100 Pa of O2 can make it up; RPBE's is often many powers of ten above the others', and can give false etching), and the face keeps its structure. In a cycle, residues stay on top and block the face, and a solid that their chemical potentials favour is only noted. The precursor was also run by itself, on the steps that all its cycles on this face share, and once more with its metal's carbides, nitrides, oxides and phosphides free to grow and one atomic layer of the film within reach. Any carbon of its own can also become graphite, with no barrier, in a third such run, and in no other. In those three its own O, and its N except on a nitride, are crowded as its other fragments are. No other solid has a surface of its own, so the model can miss the growth of an oxide that ends a real window. The cycles ended sooner only where they repeated exactly, or were very slow to integrate. Any others are marked as still changing if their deposit varied by over 5% plus 0.005 atoms a nm² in the last 30, unless they swing. A swing's mean can depend on the time steps. The metal and each calculated compound of the film's two elements can grow, with no barrier to nucleation or to mixing, though a bare metal atom reaches a compound only through its pure solid, and one atomic layer of the earlier film can react in each cycle, or in the whole of a reactant's run by itself. Many windows rest on that depth. Si or B that nothing takes up stays adsorbed, so its dose limits itself by assumption. Bare foreign adatoms that are under 1e-20 a site name no solid, unless the face also holds islands of them, or bare carbon chains. A gas whose solids weren't calculated is assumed to have another halide's vapour pressure: TiI3 takes TiBr3's. In rev-vdW-DF2 at 300 °C, 37 pairs of one metal's like chlorides, bromides and iodides, of which at least one was under 100 Pa, differed by a mean 0.8 powers of ten (6% of the free energy of vaporisation), and Mo's and Rh's fluorides by up to 4.", "crowding": "A fragment's binding weakens as in DFT's layers of it, or of one with the same two or more atoms other than H, and steeply beyond the densest, which a small cell can make too sharp for a large ligand. Any other, and NH3, is raised by the layer's spreading pressure times its van der Waals footprint, and if it's volatile by at most its binding. Any attraction in DFT's layers is left out, unless single atoms gather into islands. A gas with a calculated vapour pressure counts as volatile above 1e-4 Pa, a sharp switch that can itself start or stop the growth. Only this cycle's own layers lend their curves, so another cycle on this face may crowd the same fragment differently. A molecule that may lie on top of the layer takes almost no room, so one that evaporates slowly can pile up past a layer. A metal complex's saddle is raised as its reactants are, and any other by the mean of its two sides. There are no hydrogen bonds between unlike species, so NH3 and H2O are hindered too much. In 5678 of our rev-vdW-DF2 calculations of a fragment or a saddle in a layer of another, made after this rule was chosen, the mean rise was 0.52 eV, and 0.80 eV by this rule, whose mean error was 0.50 eV (77% of the rises' mean size). 40% of those layers were of O, CO, Cl or F, and 75% on pure metals. A full layer can jam, since a step's products need their whole size in it, which can give a false lack of growth. Growth can be very sensitive to those sizes: making one residue 7% smaller cut one cycle's a hundredfold, and giving fragments that differ only in H their own sizes, in place of one, moved some onsets by over 200 K, in several functionals alike. The model also assumes that H crowds only H, that bare metal atoms crowd only each other, that a co-reactant's own O, N, halogen, Si, B, Al or Zn species crowd only each other (but for O beside a halide or oxide precursor), and that all the rest crowd each other. In DFT's layers those groups do crowd each other. The assumption stands in for a real layer's defects and for reactions on top of it, so the groups' amounts can add up to more than a real face holds. One further run has a single group."}, "checks_against_measurements": ["This model missed our pass mark against published processes (70% of each outcome right, and temperatures within 50 K, better than guessing their median and 75% in order). So did an earlier version, whose cases guided its changes. It ran at its own doses, on flat faces, and is fitted to no case, but wasn't built blind to any. Growth counted, self-limited or not, at any temperature that the paper tried, unless one foreign solid stayed favoured. The figures are rev-vdW-DF2's. Its new cases are too few for a pass. Of 6 processes that grew the metal, it grew it in 3, but all of those are just old cases with one more dose. In 6 that grew an oxide or a nitride, it grew no metal, but nothing else either. For 7 precursors, its temperatures of decomposition were a mean 219 K from the published ones (42% of the absolute temperature; +162 K with its sign), or 120 K (23%; +40 K) if their carbon can become graphite, against 85 K for guessing their median. Many of the published ones are only upper bounds, and one is disputed. On the old cases, which are no test of the changes, it grew the metal in 19 of the 24 that did (RPBE in 4, and rev-vdW-DF2 in 2 if every adsorbate crowds every other), and wrongly in 3 of the 11 that didn't. It was off by 78 K (16%; +58 K) in 18 lowest reported temperatures of growth, against 47 K for guessing, and by 267 K (50%; +255 K) in 8 of decomposition, or 126 K (24%; +37 K) with graphite, against 86 K. Temperatures outside 50 to 650 °C count as those ends, and without graphite 9 of the 15 precursors didn't decompose below 650 °C. Most of the processes that grew the metal burn the ligands of Ru, Rh or Ir, and none confirms the model's growth from a chloride, or of a silicide or an aluminide.", "Against the tabulated enthalpies of 26 whole reactions of 12 precursors (halides, carbonyls and RuO₄), for each molecule of precursor, the mean absolute error was 1.57 eV (47% of the mean size) in rev-vdW-DF2, 1.59 (47%) in r²SCAN+rVV10, 1.94 (57%) in optB88-vdW and 1.76 (52%) in RPBE. Every one was too far uphill in every method, so the methods' spread doesn't show this error. VASP repeated three of them in all but RPBE, and was a further 0.05 to 0.36 eV uphill (2% to 13% of the error). In rev-vdW-DF2, 93 differences between them of over 0.3 eV (5.1 on average) were 15% off, and 95% had the right sign. So rev-vdW-DF2 missed our pass mark (0.5 eV and 15%). For 3 that burn two precursors' ligands, the mean absolute error was 5.53 eV (8.9% of the mean size) in rev-vdW-DF2, 4.46 (7.1%) in r²SCAN+rVV10, 5.67 (9.1%) in optB88-vdW and 4.88 (7.8%) in RPBE. So rev-vdW-DF2 missed our pass mark (the same).", "Against 15 barriers of small molecules on Ru, Rh, Ir and NiAl, derived from measurements (three are those of functionals that match molecular beams, one of them RPBE), the mean absolute error was 0.41 eV (46% of the mean size) in rev-vdW-DF2, 0.50 (55%) in r²SCAN+rVV10, 0.35 (39%) in optB88-vdW and 0.16 (18%) in RPBE. On average rev-vdW-DF2 put the 7 from the gas 0.56 eV (77%) too low, the 5 splittings on the surface 0.29 eV (31%) too low and the 3 recombinations 0.28 eV (22%) too high. In rev-vdW-DF2, 29 differences between them of over 0.2 eV (0.87 on average) were 58% off, and 86% had the right sign. So rev-vdW-DF2 missed our pass mark (0.2 eV and 25%, with differences under 50% off and 85% right in sign). RPBE met it. Trends between faces are barely tested. No measured case had a halogen, a precursor or a large ligand, or was on Mo or a silicide.", "Against 9 binding energies of H, O and small molecules on Ru, Rh and Ir, derived from measurements, the mean absolute error was 0.33 eV (29% of the mean size) in rev-vdW-DF2, 0.49 (43%) in r²SCAN+rVV10, 0.33 (29%) in optB88-vdW and 0.29 (25%) in RPBE. In rev-vdW-DF2, all of them were too strong. RPBE's error is mostly that of NH₃ and two alkanes, which it binds too weakly or not at all. In rev-vdW-DF2, 7 differences between them of over 0.2 eV (0.61 on average) were 25% off, and 100% had the right sign. So rev-vdW-DF2 missed our pass mark (0.2 eV and 25%, with differences under 50% off and 85% right in sign). Trends between faces are barely tested. No measured case had a halogen, a precursor or a large ligand, or was on Mo or a compound."], "this_network": {"fragments": 48, "steps": {"with a saddle": 52, "with no saddle on their lowest proposed path": 7, "with an estimated top": 6, "dropped, since a fragment of theirs falls apart by itself": 2, "left out for want of a value": 1}, "layers": 8, "left_out": ["SiCl* + H* → HCl* + Si*"]}, "how_steps_are_given": "All are for the bare face, and count from reactants that lie apart, so crowding changes them. A rate is the constant times each reactant's coverage, and a landing's is for one site at its dose's pressure. The bonds and the prefactor are rev-vdW-DF2's, and the prefactor goes with the electronic barrier at 300 °C. The lists of fastest steps rank only scissions, chosen transfers and desorption, and not additions or most other reverse steps, which may be faster.", "cycle": {"simulation": "rev-vdW-DF2's at 400 °C", "outcome": "no growth of TiSi2", "route": "A closed route for one unit of film, which doesn't run at any useful rate. It's pieced together from the commonest steps in any of that simulation's cycles, with a preference for taking up a co-reactant and for ordinary by-products.", "net": {"reaction": "TiI4(g) + 4 SiH2Cl2(g) → TiSi2(s) + 2 SiCl2(g) + 4 HCl(g) + 4 HI(g)", "electronic energy, and free energy at 200, 300 and 400 °C with each gas at 1 bar, in eV": {"rev-vdW-DF2": [8.37, 4.92, 4.27, 3.62], "r²SCAN+rVV10": [9.56, 6.1, 5.46, 4.81], "optB88-vdW": [9.13, 5.68, 5.03, 4.38], "RPBE": [8.33, 4.88, 4.23, 3.59]}, "agreement": "The functionals agree on the sign at 300 °C, where they differ by up to 1.23 eV, or 26% of its mean size.", "by_other_methods": {"about": "Enthalpy at 298 K, partly from measurement. The gases and the solid's free atoms are in each method, in Gaussians, with rev-vdW-DF2's vibrations. The atoms condense by their elements' measured enthalpies of sublimation (CRC Handbook, 2000), and a compound forms from its elements in rev-vdW-DF2. It has no spin–orbit coupling, whose lowering of a heavy atom would put deposition further downhill. No rate or simulation uses it. Against the tabulated enthalpies of 12 reductions of gaseous halides and oxides by H₂, the mean absolute error was 0.46 eV (20% of the mean size) in ωB97M-V, 0.55 (23%) in ωB97M(2) and 0.35 (15%) in CCSD(T). So ωB97M-V missed our pass mark (0.5 eV and 15%). On the 26 reactions by which the slabs' methods were checked, the mean absolute error was 0.72 eV (21% of the mean size) in ωB97M-V, 0.85 (25%) in ωB97M(2) and 0.32 (9.4%) in CCSD(T). On the 3 that burn ligands, the mean absolute error was 1.68 eV (2.7% of the mean size) in ωB97M-V, 1.68 (2.7%) in ωB97M(2) and 0.32 (2.1%) in CCSD(T) (on the 1 that gave a value). No scored case had Rh or Ir.", "enthalpy_at_25_°C_eV": {"CCSD(T)": 8.0, "ωB97M-V": 7.16, "ωB97M(2)": 8.29}}}, "doses": [{"dose": "TiI4", "sum": "TiI4(g) + 2 Si* → TiSi2(s) + 4 I*", "steps": [{"step": "TiI4(g) → TiI4*", "rev-vdW-DF2": [-1.5, 0.0, 3.5, 3.5, 3.5], "r²SCAN+rVV10": [-1.43, 0.0, 3.5, 3.5, 3.5], "optB88-vdW": [-1.44, 0.0, 3.5, 3.5, 3.5], "RPBE": [0.15, 0.15, -3.2, -2.7, -2.2]}, {"step": "TiI4* → TiI3* + I*", "rev-vdW-DF2": [-0.67, 0.03, 12.0, 12.0, 12.0], "r²SCAN+rVV10": [-0.77, 0.07, 11.6, 11.7, 11.8], "optB88-vdW": [-0.58, 0.02, 12.1, 12.1, 12.1], "RPBE": [-0.59, 0.08, 11.4, 11.6, 11.7], "bonds_at_the_saddle": "Ti–I 2.65 Å", "log10_prefactor": 12.3}, {"step": "TiI3* → TiI2* + I*", "rev-vdW-DF2": [0.09, 0.3, 9.0, 9.5, 9.9], "r²SCAN+rVV10": [0.16, 0.42, 7.6, 8.4, 9.0], "optB88-vdW": [0.04, 0.26, 9.4, 9.9, 10.2], "RPBE": [-0.16, 0.18, 10.2, 10.5, 10.8], "bonds_at_the_saddle": "Ti–I 3.91 Å", "log10_prefactor": 12.1}, {"step": "TiI2* → TiI* + I*", "rev-vdW-DF2": [0.15, 0.24, 9.6, 10.1, 10.4], "r²SCAN+rVV10": [0.15, 0.26, 9.4, 9.9, 10.2], "optB88-vdW": [0.14, 0.24, 9.7, 10.1, 10.4], "RPBE": [0.0, 0.18, 10.3, 10.6, 10.9], "bonds_at_the_saddle": "Ti–I 3.60 Å", "log10_prefactor": 12.2}, {"step": "TiI* → Ti* + I*", "rev-vdW-DF2": [0.85, 0.85, 3.1, 4.7, 5.8], "r²SCAN+rVV10": [0.83, 0.83, 3.3, 4.9, 6.0], "optB88-vdW": [0.9, 0.9, 2.9, 4.5, 5.7], "RPBE": [0.96, 0.96, 2.8, 4.7, 5.9], "bonds_at_the_saddle": "Ti–I 4.12 Å", "log10_prefactor": 12.2}, {"step": "Ti* → Ti(s)", "reaction_energy_eV": {"rev-vdW-DF2": 0.23, "r²SCAN+rVV10": 0.38, "optB88-vdW": 0.22, "RPBE": 0.28}}, {"step": "1/2 Ti(s) + Si* → 1/2 TiSi2(s)", "times": "2", "reaction_energy_eV": {"rev-vdW-DF2": -1.08, "r²SCAN+rVV10": -1.14, "optB88-vdW": -1.0, "RPBE": -1.03}}]}, {"dose": "SiH2Cl2", "sum": "4 SiH2Cl2(g) + 4 I* → 2 SiCl2(g) + 4 HCl(g) + 4 HI(g) + 2 Si*", "steps": [{"step": "SiH2Cl2(g) → SiH2Cl2*", "times": "4", "rev-vdW-DF2": [-0.46, 0.0, 4.9, 4.9, 4.8], "r²SCAN+rVV10": [-0.47, 0.0, 4.9, 4.9, 4.8], "optB88-vdW": [-0.42, 0.0, 4.9, 4.9, 4.8], "RPBE": [0.35, 0.35, -2.3, -1.5, -0.9]}, {"step": "SiH2Cl2* → SiHCl2* + H*", "times": "4", "note": "Its lowest proposed path had no saddle. Any further barrier is the height of a pose on that path over the lowest one.", "rev-vdW-DF2": [-0.51, 0.0, 12.7, 12.7, 12.6], "r²SCAN+rVV10": [-0.47, 0.0, 12.7, 12.7, 12.6], "optB88-vdW": [-0.53, 0.0, 12.9, 12.8, 12.8], "RPBE": [-0.44, 0.0, 13.0, 13.1, 13.1], "log10_prefactor": 12.7}, {"step": "SiHCl2* → SiHCl* + Cl*", "times": "2", "rev-vdW-DF2": [-0.05, 0.17, 10.8, 11.1, 11.3], "r²SCAN+rVV10": [-0.09, 0.2, 10.5, 10.9, 11.1], "optB88-vdW": [0.01, 0.18, 10.7, 11.0, 11.2], "RPBE": [-0.09, 0.1, 11.5, 11.7, 11.8], "bonds_at_the_saddle": "Cl–Si 2.88 Å", "log10_prefactor": 12.6}, {"step": "SiHCl2* → SiCl2* + H*", "times": "2", "rev-vdW-DF2": [-0.12, 0.32, 10.2, 10.8, 11.2], "r²SCAN+rVV10": [-0.14, 0.29, 10.6, 11.1, 11.4], "optB88-vdW": [-0.07, 0.36, 9.8, 10.4, 10.9], "RPBE": [-0.09, 0.23, 11.2, 11.6, 11.8], "bonds_at_the_saddle": "Si–H 3.74 Å", "log10_prefactor": 13.6}, {"step": "SiCl2* → SiCl2(g)", "times": "2", "rev-vdW-DF2": [1.96, 1.96, -3.2, 0.2, 2.6], "r²SCAN+rVV10": [2.21, 2.21, -6.0, -2.1, 0.7], "optB88-vdW": [1.91, 1.91, -2.7, 0.6, 2.9], "RPBE": [1.26, 1.26, 4.2, 6.3, 7.8], "log10_prefactor": 17.4}, {"step": "SiHCl* → SiCl* + H*", "times": "2", "rev-vdW-DF2": [0.04, 0.51, 7.9, 8.8, 9.4], "r²SCAN+rVV10": [0.12, 0.65, 6.5, 7.6, 8.4], "optB88-vdW": [0.15, 0.63, 6.7, 7.7, 8.5], "RPBE": [0.22, 0.7, 5.9, 7.1, 8.0], "bonds_at_the_saddle": "Si–H 2.32 Å", "log10_prefactor": 13.3}, {"step": "SiCl* → Cl* + Si*", "times": "2", "rev-vdW-DF2": [0.04, 0.44, 8.3, 9.1, 9.7], "r²SCAN+rVV10": [-0.01, 0.55, 7.1, 8.1, 8.8], "optB88-vdW": [-0.01, 0.38, 8.9, 9.6, 10.1], "RPBE": [0.04, 0.5, 7.6, 8.5, 9.2], "bonds_at_the_saddle": "Si–Cl 2.59 Å", "log10_prefactor": 12.9}, {"step": "Cl* + H* → HCl*", "times": "4", "rev-vdW-DF2": [1.05, 1.14, 1.3, 3.4, 4.8], "r²SCAN+rVV10": [1.13, 1.21, 0.6, 2.8, 4.3], "optB88-vdW": [1.04, 1.16, 1.2, 3.3, 4.7], "RPBE": [0.82, 1.04, 2.4, 4.3, 5.6], "bonds_at_the_saddle": "Cl–H 1.44 Å", "log10_prefactor": 13.4}, {"step": "HCl* → HCl(g)", "times": "4", "rev-vdW-DF2": [0.23, 0.23, 11.9, 12.1, 12.3], "r²SCAN+rVV10": [0.23, 0.23, 11.9, 12.1, 12.3], "optB88-vdW": [0.26, 0.26, 11.5, 11.9, 12.1], "RPBE": [-0.03, 0.0, 13.0, 13.1, 13.1], "log10_prefactor": 14.1}, {"step": "H* + I* → HI*", "times": "4", "rev-vdW-DF2": [1.28, 1.31, -0.8, 1.6, 3.3], "r²SCAN+rVV10": [1.35, 1.39, -1.6, 0.9, 2.7], "optB88-vdW": [1.29, 1.29, -0.6, 1.8, 3.4], "RPBE": [1.25, 1.25, 0.5, 2.9, 4.6], "bonds_at_the_saddle": "I–H 1.71 Å", "log10_prefactor": 13.1}, {"step": "HI* → HI(g)", "times": "4", "rev-vdW-DF2": [0.31, 0.31, 11.9, 12.3, 12.6], "r²SCAN+rVV10": [0.32, 0.32, 11.8, 12.3, 12.6], "optB88-vdW": [0.32, 0.32, 11.8, 12.3, 12.6], "RPBE": [-0.19, 0.0, 13.0, 13.1, 13.1], "log10_prefactor": 15.1}]}]}, "competing_reactions": {"fastest_steps_of_each_reactant_and_ligand": {"TiI4*": [{"step": "TiI4* → TiI3* + I*", "values": "as above"}, {"step": "TiI4* + Si* → TiI3* + SiI*", "rev-vdW-DF2": [-0.5, 0.11, 11.2, 11.4, 11.5], "r²SCAN+rVV10": [-0.54, 0.19, 10.4, 10.7, 10.9], "optB88-vdW": [-0.36, 0.24, 9.8, 10.2, 10.5], "RPBE": [-0.43, 0.35, 8.6, 9.2, 9.7], "bonds_at_the_saddle": "Ti–I 3.43 Å, I–Si 3.15 Å", "log10_prefactor": 12.3}, {"step": "TiI4* + SiH3* → TiI3* + SiH3I*", "rev-vdW-DF2": [0.04, 0.47, 7.3, 8.1, 8.7], "r²SCAN+rVV10": [-0.03, 0.41, 8.0, 8.7, 9.2], "optB88-vdW": [0.02, 0.44, 7.6, 8.4, 8.9], "RPBE": [-0.14, 0.63, 5.7, 6.8, 7.5], "bonds_at_the_saddle": "Ti–I 3.64 Å, I–Si 2.63 Å", "log10_prefactor": 12.3}, {"step": "TiI4* → TiI4(g)", "rev-vdW-DF2": [1.5, 1.5, 2.2, 4.8, 6.5], "r²SCAN+rVV10": [1.43, 1.43, 2.9, 5.3, 7.0], "optB88-vdW": [1.44, 1.44, 2.8, 5.3, 7.0], "RPBE": [-0.15, 0.0, 13.0, 13.1, 13.1], "log10_prefactor": 17.9}], "SiH2Cl2*": [{"step": "SiH2Cl2* → SiHCl2* + H*", "values": "as above"}, {"step": "SiH2Cl2* → SiH2Cl2(g)", "rev-vdW-DF2": [0.46, 0.46, 11.5, 12.3, 12.8], "r²SCAN+rVV10": [0.47, 0.47, 11.5, 12.2, 12.8], "optB88-vdW": [0.42, 0.42, 12.0, 12.7, 13.1], "RPBE": [-0.35, 0.0, 13.0, 13.1, 13.1], "log10_prefactor": 16.3}, {"step": "SiH2Cl2* → SiH2Cl* + Cl*", "note": "Its top isn't a converged saddle, but is held where a learned potential's was.", "rev-vdW-DF2": [-0.31, 0.13, 11.1, 11.4, 11.5], "r²SCAN+rVV10": [-0.25, 0.17, 10.6, 10.9, 11.2], "optB88-vdW": [-0.33, 0.17, 10.7, 11.0, 11.2], "RPBE": [-0.28, 0.12, 11.2, 11.4, 11.6], "log10_prefactor": 12.5}]}, "the_precursor_alone": {"gases_given_off_less_taken_up_per_nm2": {"TiI4(g)": -0.76, "TiI3(g)": 0.62, "I2(g)": 0.0097, "SiI2(g)": 0.0063}, "left_on_each_nm2": {"Si*": 4.9, "I*": 1.0}, "one_of_its_routes": "TiI4(g) → TiI3(g) + I*", "steps": [{"step": "TiI4(g) → TiI4*", "values": "as above"}, {"step": "TiI4* → TiI3* + I*", "values": "as above"}, {"step": "TiI3* → TiI3(g)", "rev-vdW-DF2": [2.93, 2.93, -12.6, -7.4, -3.7], "r²SCAN+rVV10": [2.78, 2.78, -11.1, -6.2, -2.7], "optB88-vdW": [2.77, 2.77, -11.0, -6.0, -2.6], "RPBE": [1.29, 1.29, 4.8, 7.0, 8.5], "log10_prefactor": 18.3}]}, "by_thermodynamics": {"about": "Each reactant's most favourable overall reaction by itself or with the film, whatever its rate, among the calculated solids and this network's gases, by rev-vdW-DF2's free energy at 300 °C.", "TiI4": "none", "SiH2Cl2": {"reaction": "1/2 TiSi2(s) + SiH2Cl2(g) → 2 Si(s) + 1/2 TiCl4(g) + H2(g)", "electronic energy, and free energy at 200, 300 and 400 °C with each gas at 1 bar, in eV": {"rev-vdW-DF2": [-0.24, -0.46, -0.5, -0.54], "r²SCAN+rVV10": [-0.2, -0.42, -0.46, -0.5], "optB88-vdW": [-0.43, -0.65, -0.69, -0.73], "RPBE": [-0.13, -0.35, -0.39, -0.43]}, "agreement": "The functionals agree on the sign at 300 °C, where they differ by up to 0.30 eV, or 59% of its mean size."}}, "decomposition_in_the_gas": {"method": "Single points in Gaussian bases in our DFT code, on PBE0-D3(BJ) structures, for the single steps that a search with the learned potential OrbMol-v2 found likeliest. Saddles have transition-state theory's rates, and bonds that break without one a ceiling, from rejoining at every collision. The rates are for 10 Pa of the vapour in 100 Pa of N2, and are forward ones alone, so less is lost where the products rejoin. Surfaces, chains and routes of several steps aren't counted, and can be far faster. Against 5 measured rates of silanes' and aluminium alkyls' eliminations at high pressure, the rates were off by a mean factor of 18.1 in ωB97M-V, 19.8 in PBE0-D3(BJ) and 86.0 in r²SCAN-D4. As free-energy barriers, in ωB97M-V, 8 differences between them of over 0.2 eV (0.68 on average) were 29% off, and 100% had the right sign. So ωB97M-V missed our pass mark (tenfold, with differences under 50% off and 85% right in sign). No transition metal's rate was checked, nor the slowing at low pressure. These rates aren't in the simulation.", "TiI4": {"fastest_at_400_°C": "TiI4 → TiI3 + I", "doubts": ["Some of these results are doubtful; see the notes after them."], "log10 of a ceiling on the calculated channels' forward rate per second at 200, 300 and 400 °C": {"ωB97M-V": [-5.8, -2.7, -0.6], "PBE0-D3(BJ)": [-9.5, -5.7, -3.1], "r²SCAN-D4": [-12.3, -7.9, -4.9], "ωB97M(2)": [-12.8, -8.3, -5.2], "CCSD(T)": [-11.4, -7.2, -4.3]}, "notes_on_the_results": {"doubts": ["ωB97M-V's energy of TiI4 → TiI3 + I is 59 kJ/mol below CCSD(T)'s 280 (both electronic), so the main value is unsure."]}}, "SiH2Cl2": {"fastest_at_400_°C": "SiH2Cl2 → SiHCl + HCl", "log10 of the calculated channels' forward rate per second at 200, 300 and 400 °C": {"ωB97M-V": [-18.9, -13.3, -9.4], "PBE0-D3(BJ)": [-17.4, -12.1, -8.4], "r²SCAN-D4": [-18.2, -12.7, -8.9], "ωB97M(2)": [-19.7, -14.0, -10.0], "CCSD(T)": [-19.3, -13.6, -9.7]}}}}, "simulated_growth": {"about": "Simulated every 25 °C. Growth is the metal's atoms a nm² in the last cycle, and counts from 0.15. It's unlimited, as in chemical vapour deposition, if it's over 30 or if a dose of the precursor by itself still deposits over a quarter as much after 200 to 1,900 s of it, on the shared steps, which lack any traps or routes that this cycle's add. That deposit may then still be changing, by tenfold or more. What one reactant deposits otherwise is named at about that share, and etching is a net loss of the metal. Such rates assume an endless supply of gas. Self-limited growth needn't be saturated, since the cycle may clear the residues that stop a reactant by itself. A window is where growth is self-limited, the metal's share of the deposit is within 9 at.% of the film's, the precursor doesn't go on depositing with its residues, and no foreign solid is named. One is named only if it's favoured at the end of every dose (in unlimited growth, of the precursor's), among the elements and the incomplete set of compounds, nearly all binary, that were calculated. The face also has to hold over one atom a nm² of each of its foreign elements, even if only in whole ligands, so a solid may be favoured within a window too. Of several, the one that gains most for each of its atoms is named, though another may be more stable. All four functionals put every checked deposition from a halide, a carbonyl or RuO4 too far uphill, by about half of its enthalpy's mean size, so a lack of growth, or etching, may be false even where they agree.", "doubt": "Near or below the simulated amounts of Si*, DFT's layers rebuild the face or react, so their saturation is unsure, and a real face may go on reacting.", "rev-vdW-DF2": {"outcomes": {"50 to 450 °C": "no growth of TiSi2", "475 to 525 °C": "etching", "550 to 650 °C": "etching; a dose converts or removes nearly all of the main solid within reach, so the amounts may depend on that assumed depth"}, "°C": [100, 150, 200, 250, 300, 350], "Ti in a cycle": [0, 0, 0.0095, 0.017, 0.038], "Si in a cycle": [0, 0, 0.019, 0.034, 0.077], "Ti from the precursor alone": [0, 0.019, 0, 0, 0, -0.021, "etches all within reach"], "at_400_°C_where_the_cycles_give_no_growth": {"left_on_each_nm2": {"Si*": 8.9, "I*": 1.5}, "most_limiting_step": "H* + I* → HI*, in the dose and purge of SiH2Cl2. Its barrier on the bare face is 1.31 eV. Made ten times faster both ways, it raises the growth a few cycles later from 0.027 to 0.099, the most of 26 tried that pile up no residue. Over the last 20 of 200 more cycles the mean growth is 0.099 with that haste, and 0.027 without."}}, "r²SCAN+rVV10": {"outcomes": {"50 to 375 °C": "no growth of TiSi2", "400 to 500 °C": "etching", "525 to 650 °C": "etching; a dose converts or removes nearly all of the main solid within reach, so the amounts may depend on that assumed depth"}, "°C": [100, 150, 200, 250, 300, 350], "Ti in a cycle": [0, 0, 0, 0.0088, 0.0051, -0.03, -0.23], "Si in a cycle": [0, 0, 0.0053, 0.018, 0.01, -0.06, -0.45], "Ti from the precursor alone": [0, 0, 0.026, -0.0088, "etches all within reach", "etches all within reach", "etches all within reach"], "at_375_°C_where_the_cycles_give_no_growth": {"left_on_each_nm2": {"Si*": 8.9, "I*": 4.3}}}, "optB88-vdW": {"outcomes": {"50 to 400 °C": "no growth of TiSi2", "450 to 650 °C": "etching; a dose converts or removes nearly all of the main solid within reach, so the amounts may depend on that assumed depth"}, "°C": [100, 150, 200, 250, 300, 350], "Ti in a cycle": [0, 0, 0.011, 0.025], "Si in a cycle": [0, 0.0064, 0.021, 0.051], "Ti from the precursor alone": [0, 0.018, 0, 0, -0.0074, "etches all within reach", "etches all within reach"], "at_400_°C_where_the_cycles_give_no_growth": {"left_on_each_nm2": {"Si*": 8.8, "I*": 0.72}}}, "RPBE": {"outcomes": {"50 to 650 °C": "no growth of TiSi2"}, "°C": [100, 150, 200, 250, 300, 350], "Ti in a cycle": [0, 0, 0, 0, 0, 0, 0], "Si in a cycle": [0, 0, 0.0053, 0, 0, 0, 0], "Ti from the precursor alone": [0, 0, 0, 0, 0, 0, 0], "at_400_°C_where_the_cycles_give_no_growth": {"left_on_each_nm2": {"Si*": 8.8}, "most_limiting_step": "I* → I(g), in the dose and purge of TiI4. Its barrier on the bare face is 1.97 eV. Made ten times faster both ways, it raises the growth a few cycles later from -0.00021 to 0.0015, the most of 25 tried that pile up no residue. Over the last 20 of 200 more cycles the mean growth is 0.0016 with that haste, and -0.00021 without."}}, "rev-vdW-DF2, if every adsorbate crowds every other": {"50 to 450 °C": "no growth of TiSi2", "475 to 525 °C": "etching", "550 to 650 °C": "etching; a dose converts or removes nearly all of the main solid within reach, so the amounts may depend on that assumed depth"}, "rev-vdW-DF2, if a metal atom can join or leave the film with one halogen, as at a kink": {"50 to 450 °C": "no growth of TiSi2", "475 to 525 °C": "etching", "550 to 650 °C": "etching; a dose converts or removes nearly all of the main solid within reach, so the amounts may depend on that assumed depth"}}, "one_simulated_cycle": {"about": "Only the largest amounts are given.", "doses": [{"dose": "TiI4", "gases_given_off_less_taken_up": {"TiI4(g)": -0.45, "TiI3(g)": 0.39, "SiI2(g)": 0.08, "I2(g)": 0.024, "I(g)": 0.0077}, "left_after_its_purge": {"Si*": 8.8, "I*": 1.9}, "change_in_solids": {"TiSi(s)": 0.094, "TiSi2(s)": -0.092}}, {"dose": "SiH2Cl2", "gases_given_off_less_taken_up": {"SiH2Cl2(g)": -390, "SiCl2(g)": 390, "H2(g)": 390, "HI(g)": 0.38, "HCl(g)": 0.17, "TiCl4(g)": 0.03, "SiI2(g)": 0.017}, "left_after_its_purge": {"Si*": 8.9, "I*": 1.5}, "change_in_solids": {"TiSi(s)": -0.094}}]}, "simulated_window_up_to_400_°C": {"rev-vdW-DF2": "none", "r²SCAN+rVV10": "none", "optB88-vdW": "none", "RPBE": "none", "agreement": "No functional has one.", "rev-vdW-DF2, if every adsorbate crowds every other": "none", "rev-vdW-DF2, if the steps whose tops weren't found have no barrier": "none", "rev-vdW-DF2, if a metal atom can join or leave the film with one halogen, as at a kink": "none"}}